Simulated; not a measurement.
{"formula": "CsInCl3", "space_group": "I4/m", "property": "the gap and the moments in a hybrid functional", "method": {"name": "a hybrid functional, starting from the crystal as relaxed in r²SCAN+rVV10", "program": "dft", "settings": {"hybrid": "r2SCANh"}, "run_in": "r²SCANh", "as_run": ["The DFT code calculated the crystal as relaxed in r²SCAN+rVV10, with no atom moved, in r²SCANh, which has 10% exact exchange at every range, with the rest of exchange and correlation from r²SCAN."], "in_general": "Bands and any moments are made self-consistent in the hybrid from the ground state's magnetic order, with atoms held and without spin–orbit coupling. The less a crystal screens, the more exact exchange it needs. In our tests against 125 nonmagnetic solids' measured gaps, HSE06 was mostly nearer where PBE0 gave under 5 eV, which averaged 0.5 too wide. PBE0 was nearer above. Beyond 6.5 eV both fell short. The DFT code gives the levels and the moments, and our own scripts find the band edges among them."}, "notes": ["The DFT code calculated the crystal as relaxed in r²SCAN+rVV10, with no atom moved, in r²SCANh, which has 10% exact exchange at every range, with the rest of exchange and correlation from r²SCAN."], "structure": {"cell": {"a": 16.86, "c": 10.983}, "sites": [["Cs", "4d", 0, 0.5, 0.25], ["Cs", "16i", 0.1095, 0.2113, 0.2206], ["In", "2a", 0, 0, 0], ["In", "2b", 0, 0, 0.5], ["In", "8h", 0.0915, 0.6927, 0], ["In", "8h", 0.2451, 0.4165, 0], ["Cl", "4e", 0, 0, 0.2704], ["Cl", "8h", 0.048, 0.8358, 0], ["Cl", "8h", 0.0513, 0.3523, 0], ["Cl", "8h", 0.1368, 0.5521, 0], ["Cl", "8h", 0.2349, 0.7394, 0], ["Cl", "8h", 0.3631, 0.5619, 0], ["Cl", "16i", 0.0929, 0.698, 0.2328]], "relaxed_in": "r²SCAN+rVV10", "starting_structure": "a calculated one from the Open Quantum Materials Database"}, "values": {"band_gap_by_r²SCANh_in_eV": 2.62}, "notes_on_the_results": {"notes": ["Band gap (r²SCANh): 2.62 eV, indirect, from the zone-boundary point k = (0.5, 0.5, 0) to the zone-boundary point k = (0.5, 0, 0.5). The least direct gap is 2.73 eV, at the zone-boundary point k = (0.5, 0, 0.5). r²SCAN+rVV10's own gap is 2.09 eV, and its least direct gap is 2.20 eV. Here k is in the reciprocal axes of the conventional cell."]}, "run_times": {"this_calculation": ["r²SCANh single point with band energies (50 atoms, 3 k-points, bands at 4 k-points): 70 s on 32 vCPUs (AMD EPYC)."]}}